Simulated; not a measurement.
{"formula": "Mn2FeSi", "space_group": "F-43m", "property": "optical response and colour of a metal", "method": {"name": "r²SCAN", "program": "dft", "known_error": "In our tests on 21 metals, its reflectance near 633 nm missed the measured one by 4 percentage points in the median, but by 19 to 28 in copper, TiN and AuAl₂, and in an earlier test by 38 in VN."}, "notes": ["The spectrum is that of independent particles, without local fields or spin–orbit coupling. The free electrons' damping isn't calculated, but taken as 0.1 eV. The transitions between bands are smeared by 0.1 eV, and their lifetimes, which would smooth peaks and dips, are left out.", "A reflectance is a flat surface's at normal incidence, and the colour is that of its mirror reflection in daylight. They and ε are means over polarisations. The film is free-standing and has that mean ε, and the sunlight is AM1.5G. The sphere is far smaller than the wavelength, and a value for a range is a mean over photon energy. The dip is the lowest clear local minimum from 390 to 750 nm, and its place is only rough.", "These are the figures of the magnetic order that is given, and can change much with that order. The plasma energy and colour can be far off if the moments are false.", "The lowest plasmon is taken as the first energy at which ε₁ rises through zero with an ε₂ under 2, or under 5 if that zero is sharp. The strongest peak of energy loss can lie far higher. Over 8 eV ε₁ often grazes zero, so the plasmon can be many eV wide, and another zero could have counted. Its energy hasn't been tested against measurement.", "The remaining notes are on the crystal's structure and ground state.", "r²SCAN puts the magnetic metals Cr, Fe and Co too low in energy beside many of their compounds, so one that has been made can seem unstable, most of all where that element is among its competing phases.", "r²SCAN can give a metal moments that are too large, or that the real one lacks, and can choose the wrong order."], "caution": "The crystal's structure or ground state is in some doubt; see the notes after the results.", "values": {"unscreened_plasma_energy_of_free_electrons_eV": 1.69, "lowest_plasmon_eV": 20.49, "interband_onset_eV": null, "reflectance_percent": {"450 nm": 49, "550 nm": 53, "633 nm": 51, "650 nm": 50}, "permittivity_at_633_nm": {"ε1": 16, "ε2": 23}, "dip_in_reflectance": {"wavelength_nm": 460, "reflectance_percent": 49}, "interband_ε2": {"0.5 eV": 11, "0.75 eV": 30, "1 eV": 17, "1.25 eV": 31, "1.5 eV": 31, "2 eV": 25, "3 eV": 25, "5 eV": 9.8}, "colour_CIELAB": {"L*": 78, "a*": -2, "b*": 3, "C*": 4}, "sunlight_absorbed_by_an_opaque_piece_percent": 46, "daylight_through_a_10_nm_film_percent": 16, "absorption_of_a_small_sphere_in_water_um2_per_um3": {"400 to 700 nm": 8.8, "700 to 1350 nm": 2.8}, "mean_interband_ε2_from_800_to_2500_nm": 26}, "structure": {"cell": {"a": 5.653}, "sites": [["Mn", "4a", 0, 0, 0], ["Mn", "4c", 0.25, 0.25, 0.25], ["Fe", "4b", 0.5, 0.5, 0.5], ["Si", "4d", 0.75, 0.75, 0.75]], "relaxed_in": "r²SCAN", "starting_structure": "a calculated one from the Open Quantum Materials Database"}, "ground_state": {"method": "r²SCAN", "program": "dft", "energy_above_hull_meV_per_atom": 53, "magnetic_order": "ferrimagnetic"}, "notes_on_the_results": {"notes": ["The mean ε₁ first rises through zero at 0.23 eV, but with an ε₂ of 32 that is too damped to count as a plasmon. The lowest zero that is sharp, or has little loss, is the plasmon at 20.49 eV.", "Up to 8 eV, the mean ε₂ of the transitions between bands has local peaks of 37 at 0.7 eV, 37 at 1.2 eV, 28 at 2.2 eV and 26 at 3.1 eV. It is already over 1 at 0.3 eV, the lowest energy that is looked at, so no onset is given. A clear window, in which it stays under 1 just above the plasmon, is looked for only where the plasmon lies under 5 eV.", "Between 0.5 and 5 eV, a small sphere of it in water absorbs with its most prominent peak at 3.75 eV, where its cross-section for each volume is 35 μm² per μm³ and ε is −2.2 + 11i. By 5 eV that cross-section has risen further, to 51. The sphere's plasmon needs ε₁ near −3.5 and a small ε₂.", "The remaining notes are on the crystal's structure and ground state.", "Learned potentials relaxed some other structures of this formula and put them higher, and DFT didn't calculate them, so one may still be lower."]}, "run_times": {"this_property": ["r²SCAN single point with independent-particle optics (4 atoms, 17×17×17 k-mesh, 31 empty bands, spin-polarised): 5.7 min on 4 vCPUs (AMD EPYC)."]}}